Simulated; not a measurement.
{"conductor": "Al3Sc (L12)", "space_group": "Pm-3m (221)", "shape": "a free-standing (100) film with both faces ending in Al", "atoms_in_the_bare_cut's_repeat": "Al5Sc", "cover_on_the_upper_face": "Cl", "nominal_thickness_nm_at_r²SCAN's_lattice": 0.61, "series": ["The (100) films of Al3Sc (L12) with both faces ending in Al, with Cl on the upper face", "Covers on the 0.61 nm (100) film of Al3Sc (L12) with both faces ending in Al"], "about": "The ballistic conductance counts the channels that are open along the current, with the atoms at rest. It's the most that this perfect periodic structure could pass, with ideal contacts, and isn't a resistivity: a real line conducts far less once it's longer than a mean free path, and roughness can scatter its surface's states most.", "method": "Plane-wave PAW DFT in VASP, in r²SCAN, PBEsol and RPBE, at 450 eV, with the datasets Al, Cl and Sc_sv, about 13 Å of vacuum and no dipole correction. The structure is r²SCAN's, and in PBEsol and RPBE it's scaled evenly to that method's own bulk volume, without being relaxed again. The self-consistent run, which gives the work function, has a Gaussian smearing of 0.06 eV, and k-points that span 60 Å or more. In its fixed potential we took the bands and their slopes at 1512 k-points in r²SCAN, on a mesh that is 4 times as fine near the Fermi level. Our own script then continued each level linearly across its cell of that mesh, found the chemical potential at 300 K, and averaged the number of open channels over the electrons' energies. The bulk's values are calculated likewise, along the same direction. The nominal thickness is that of a layer that holds the conductor's atoms at the bulk's mean volume for an atom. The adsorption energy is over the bare film and half of a molecule of Cl2, at 0 K and with no zero-point energy, so a negative one binds. 1 fΩ m² is 10⁻¹⁵ Ω m², and one quantum is 77.5 µS.", "structure_found_by": "It's a flat cut through the crystal. It keeps r²SCAN's bulk lattice along its plane, in the shortest repeat. PBEsol relaxed all its atoms, both as cut and from a shaken start with no symmetry. The shaken one ended no lower, to within 4 meV, so r²SCAN then relaxed the other. Longer repeats and other packings weren't searched, so it needn't be the lowest form, and a real film might reconstruct or break up. One Cl atom in each repeat was then set on the upper face at 6 places in turn, and the whole film was shaken and relaxed in PBEsol. Those ended up to 0.20 eV apart, and r²SCAN relaxed the lowest, in any symmetry that it nearly had and that cost it no energy. It did the same for the next that was over 0.02 eV higher, and this is the lower of the two. Other coverages, other orders and starts beneath the face weren't tried. The cover has one atom in each repeat of the bare film, or 6.0 per nm². It's perfectly ordered, so it changes the bands but scatters nothing. Its atoms lie 4.1 Å apart, in rows that are 4.1 Å apart and run at 0° to [010] and 45° to [011]. r²SCAN's relaxation has 0.1 eV of smearing, and k-points that span 40 Å or more. With those it also tried a start with parallel moments. No moment of 0.1 μB stayed that lowers the cell by 3 meV, so the final runs start with no spin.", "tests": "Our sums gave free electrons' exact conductance within 1% in one, two and three dimensions, but they can miscount at a node or a small gap, usually upwards, unless the mesh there is very fine. Several metals' bulk conductances are within about 1% of those that a second code, our DFT code, gave by another method, and CoSi's and CuAl2's within 3%. A finer mesh moved most tested bulks' by at most about 1%. In seven films, of Cu, Ru, Mo, NiAl, MoP, CoSi and NbAs, a cutoff of 600 eV, 5 Å more vacuum, denser k-points or a finer mesh for the bands moved r²SCAN's conductance by at most 1.1%, its excess energy by 0.4% and its work function by 0.03 eV (0.7%). ", "lab_check": "The conductance hasn't been checked against measurements. The work functions missed our check, on 24 clean faces of ten elements, in films of 1.5 nm or more, against Derry, Kern and Worth's recommended values (as arXiv:1902.07811 quotes them). On average r²SCAN's were 0.28 eV (5.9%) off, PBEsol's 0.20 eV (4.2%) and RPBE's 0.41 eV (8.7%), mostly too low, where our mark was 5%. Their changes between faces were 38 to 43% off, against a mark of 35%, though about 89% had the right sign.", "results": {"r²SCAN": {"ballistic_conductance_along": {"[010]": {"in_quanta_of_2e2_over_h_per_nm_of_width": 5.11, "per_area_of_the_cross_section_per_fOhm_m2": 0.646, "the_bulk's_per_fOhm_m2": 0.581, "over_the_bulk's": 1.11, "over_the_bare_film's": 0.97, "quanta_with_the_chemical_potential_shifted_by_eV": {"-0.2": 4.73, "-0.1": 4.78, "+0.1": 5.0, "+0.2": 4.67}, "conductivity_over_the_bulk's_if_all_states_had_one_lifetime": 0.878}, "[011]": {"in_quanta_of_2e2_over_h_per_nm_of_width": 4.63, "per_area_of_the_cross_section_per_fOhm_m2": 0.586, "the_bulk's_per_fOhm_m2": 0.571, "over_the_bulk's": 1.03, "over_the_bare_film's": 0.85, "quanta_with_the_chemical_potential_shifted_by_eV": {"-0.2": 4.16, "-0.1": 4.25, "+0.1": 4.69, "+0.2": 4.48}, "conductivity_over_the_bulk's_if_all_states_had_one_lifetime": 0.878}}, "density_of_states_at_the_chemical_potential_per_eV_and_atom_of_the_conductor": 0.426, "the_bulk's_density_of_states": 0.291, "mean_of_the_two_faces'_work_functions_eV": 4.34, "adsorption_energy_eV_per_atom": -2.55}, "PBEsol": {"lengths_scaled_by": 0.9967, "ballistic_conductance_along": {"[010]": {"in_quanta_of_2e2_over_h_per_nm_of_width": 5.15, "per_area_of_the_cross_section_per_fOhm_m2": 0.653, "the_bulk's_per_fOhm_m2": 0.584, "over_the_bulk's": 1.12, "over_the_bare_film's": 0.962, "quanta_with_the_chemical_potential_shifted_by_eV": {"-0.2": 4.9, "-0.1": 4.86, "+0.1": 5.05, "+0.2": 4.79}, "conductivity_over_the_bulk's_if_all_states_had_one_lifetime": 0.877}, "[011]": {"in_quanta_of_2e2_over_h_per_nm_of_width": 4.66, "per_area_of_the_cross_section_per_fOhm_m2": 0.591, "the_bulk's_per_fOhm_m2": 0.576, "over_the_bulk's": 1.03, "over_the_bare_film's": 0.84, "quanta_with_the_chemical_potential_shifted_by_eV": {"-0.2": 4.26, "-0.1": 4.31, "+0.1": 4.75, "+0.2": 4.64}, "conductivity_over_the_bulk's_if_all_states_had_one_lifetime": 0.878}}, "density_of_states_at_the_chemical_potential_per_eV_and_atom_of_the_conductor": 0.444, "the_bulk's_density_of_states": 0.31, "mean_of_the_two_faces'_work_functions_eV": 4.32, "adsorption_energy_eV_per_atom": -2.44}, "RPBE": {"lengths_scaled_by": 1.0122, "ballistic_conductance_along": {"[010]": {"in_quanta_of_2e2_over_h_per_nm_of_width": 5.24, "per_area_of_the_cross_section_per_fOhm_m2": 0.655, "the_bulk's_per_fOhm_m2": 0.574, "over_the_bulk's": 1.14, "over_the_bare_film's": 0.947, "quanta_with_the_chemical_potential_shifted_by_eV": {"-0.2": 5.28, "-0.1": 5.23, "+0.1": 4.96, "+0.2": 4.64}, "conductivity_over_the_bulk's_if_all_states_had_one_lifetime": 0.906}, "[011]": {"in_quanta_of_2e2_over_h_per_nm_of_width": 4.78, "per_area_of_the_cross_section_per_fOhm_m2": 0.597, "the_bulk's_per_fOhm_m2": 0.562, "over_the_bulk's": 1.06, "over_the_bare_film's": 0.834, "quanta_with_the_chemical_potential_shifted_by_eV": {"-0.2": 4.69, "-0.1": 4.67, "+0.1": 4.66, "+0.2": 4.41}, "conductivity_over_the_bulk's_if_all_states_had_one_lifetime": 0.905}}, "density_of_states_at_the_chemical_potential_per_eV_and_atom_of_the_conductor": 0.491, "the_bulk's_density_of_states": 0.328, "mean_of_the_two_faces'_work_functions_eV": 4.29, "adsorption_energy_eV_per_atom": -2.18}}, "agreement_on_the_conductance_per_area": {"[010]": {"range_across_methods_as_percent_of_their_mean": 1, "it_is": "above the bulk's in every method"}, "[011]": {"range_across_methods_as_percent_of_their_mean": 2, "it_is": "within 3% of the bulk's in at least one method"}}, "inside_the_film": {"about": "In r²SCAN. The shares of the conductance along [010] weigh each state by its projections on the atoms' spheres, which favour d orbitals.", "layers": 3, "spacings_of_the_top_layers_in_the_bulk_and_here_A": [[2.043, 1.971], [2.043, 2.049]], "the_cover": {"atoms_per_nm2": 6.0, "height_over_the_conductor's_highest_atom_A": 1.91, "bonds_within_1.25_times_its_shortest_A": {"Al": [2.4, 2.4]}, "percent_of_the_conductance": 6.4}, "percent_of_the_conductance_by_layer_from_the_top": [["Al2", 17.6], ["AlSc", 48.2], ["Al2", 27.7]]}, "structure_in_r²SCAN": {"repeat_A": [[4.0866, 0.0, 0.0], [0.0, 4.0866, 0.0]], "currents'_directions": {"[010]": [1.0, 0.0, 0.0], "[011]": [0.707, 0.707, 0.0]}, "atoms_A": [["Al", 1.859, 3.893, 7.352], ["Al", -0.197, 1.862, 7.352], ["Al", 1.841, 1.844, 9.365], ["Sc", -0.185, 3.905, 9.436], ["Al", 1.874, 3.962, 11.371], ["Al", -0.127, 1.877, 11.371], ["Cl", 1.095, 1.098, 13.284]]}, "run_times": ["r²SCAN relaxation of a bulk crystal, in VASP, 3 runs (1 to 4 atoms): 12 to 28 s each on 16 vCPUs (AMD EPYC).", "r²SCAN bands of a bulk crystal, in VASP (4 atoms): 249 s on 32 vCPUs (Intel Xeon).", "PBEsol relaxation of a bulk crystal, in VASP, 4 runs (1 to 4 atoms): 6 to 19 s each on 16 vCPUs (AMD EPYC).", "PBEsol bands of a bulk crystal, in VASP (4 atoms): 132 s on 32 vCPUs (AMD EPYC).", "RPBE relaxation of a bulk crystal, in VASP, 4 runs (1 to 4 atoms): 6 to 17 s each on 16 vCPUs (AMD EPYC).", "RPBE bands of a bulk crystal, in VASP (4 atoms): 50 s on 32 vCPUs (AMD EPYC).", "PBEsol relaxation of a film, in VASP, 10 runs (6 to 7 atoms): 23 to 739 s each on 16 vCPUs (AMD EPYC, Intel Xeon).", "r²SCAN relaxation of a film, in VASP, 3 runs (6 to 7 atoms): 47 to 245 s each on 16 vCPUs (AMD EPYC, Intel Xeon).", "r²SCAN single point of a film, in VASP, 4 runs (6 to 7 atoms): 75 to 270 s each on 16 vCPUs (AMD EPYC, Intel Xeon).", "r²SCAN bands of a film, in VASP, 2 runs (6 to 7 atoms): 1,227 to 2,845 s each on 16 vCPUs (AMD EPYC, Intel Xeon).", "r²SCAN single point of a bulk crystal, in VASP, 2 runs (1 to 4 atoms): 20 to 131 s each on 16 vCPUs (AMD EPYC).", "PBEsol bands of a film, in VASP, 2 runs (6 to 7 atoms): 675 to 1,049 s each on 16 vCPUs (AMD EPYC).", "PBEsol single point of a bulk crystal, in VASP, 2 runs (1 to 4 atoms): 5 to 25 s each on 16 vCPUs (AMD EPYC).", "RPBE bands of a film, in VASP, 2 runs (6 to 7 atoms): 384 to 1,118 s each on 16 vCPUs (AMD EPYC).", "RPBE single point of a bulk crystal, in VASP, 2 runs (1 to 4 atoms): 37 to 124 s each on 16 vCPUs (AMD EPYC).", "PBEsol relaxation of a film, in VASP, which ended unfinished (7 atoms): 485 s on 16 vCPUs (AMD EPYC).", "r²SCAN relaxation of a molecule, in VASP, 2 runs (2 atoms): 20 to 36 s each on 16 vCPUs (Intel Xeon).", "r²SCAN single point of a molecule, in VASP (2 atoms): 18 s on 16 vCPUs (AMD EPYC).", "PBEsol single point of a film, in VASP (6 atoms): 40 s on 16 vCPUs (Intel Xeon).", "PBEsol relaxation of a molecule, in VASP, 2 runs (2 atoms): 10 to 11 s each on 16 vCPUs (Intel Xeon).", "PBEsol single point of a molecule, in VASP (2 atoms): 6 s on 16 vCPUs (Intel Xeon).", "RPBE single point of a film, in VASP (6 atoms): 44 s on 16 vCPUs (AMD EPYC).", "RPBE relaxation of a molecule, in VASP, 2 runs (2 atoms): 8 to 14 s each on 16 vCPUs (AMD EPYC).", "RPBE single point of a molecule, in VASP (2 atoms): 9 s on 16 vCPUs (AMD EPYC)."]}